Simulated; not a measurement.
{"film": "amorphous InGaZnO₄ of low density (5.24 g/cm³)", "defect": "one added H", "method": "Plane-wave PAW DFT in VASP 6.6.1, with the potentials In_d, Ga_d_GW, Zn, O and H, at 450 eV, in a periodic amorphous cell of about 72 metal atoms, made self-consistent at the one k-point (¼, ¼, ¼). Each run begins with a rough one in PBEsol, which in a charged cell gives a BRMIX warning, as it starts from neutral atoms. Every run is a single point at a structure that r²SCAN relaxed in our DFT code, in a cell that a learned potential had quenched. A defect's structure is a minimum from a search about one site. It needn't be the lowest there, nor its charge the stable one. The cell has one defect for about 100 O, and a uniform background cancels any charge. Its O are matched to the perfect film's by the least movement, which also names any vacant site, and a distance from the defect is from the nearest of that site and its H. r²SCAN and LAK are meta-GGAs, and HSE06 is a screened hybrid. A quadrupole coupling, as NMR sees it, is C_Q = eQV_zz/h, where V_zz is the largest principal value in size of the electric field gradient at the nucleus, with the atoms at rest and no spin. η is that tensor's asymmetry, from 0 to 1, and near 1 the sign of C_Q means little. Q is 2.85783 for ²H, −25.58 for ¹⁷O, 772 for ¹¹⁵In, 107 for ⁷¹Ga and 122 for ⁶⁷Zn, in mb (Pyykkö, Mol. Phys. 116, 1328, 2018), the last good to 8%. The cores are frozen, so their polarisation is left out. The atoms described are any H, any hydroxyl's O, the nearest metal to any H on metal and, where electrons are trapped, the nearby metal or pair of metals whose spheres gain most s electrons in r²SCAN. Beside an H, those must also match the metals that hold the electrons in our DFT code. If that leaves no O or no metal, the most changed one is added, which is that within 4 Å whose 1s level the defect moves most, up or down. In, Ga and Zn count as bonded to O within 2.65, 2.35 and 2.5 Å, and to H within 2.45, 2.2 and 2.25, and H to O within 1.3.", "film's_making": "The film is modelled by 8 cubic, periodic and stoichiometric cells of 168 atoms, with no surface and no hydrogen of their own. A learned potential cooled each from a melt, at 10 K/ps from 1,900 to 700 K, in a swollen box that it then released, which left it less dense, with wider voids. r²SCAN relaxed the cells to zero pressure, though a cube keeps a shear stress of about 1 GPa, and aged them: it put a vacancy (neutral, and +2) or a proton at each O, or a hydride beside each metal atom, relaxed, undid that and relaxed again, and kept any form that was over 0.04 eV lower with no O–O or metal–metal bond. A wider search can still find lower ones. A sputtered or ALD film isn't made so, and its structure may differ.", "known_errors": "Against PySCF's r²SCAN with all electrons in 11 small molecules, the gradients at In, Ga and Zn were on average 10 to 12% too small with the usual potentials, and 2 to 4% with semicore ones, which free the next s and p shells. With either they were about 4% too small at O, and 3% too large at H. In four cells of amorphous InGaZnO₄, semicore potentials raised In's by 10%, Ga's by 9% and Zn's by 4%. No value here is corrected for that. In five defects' cells with the usual potentials, a cutoff of 600 eV or four k-points moved an element's in r²SCAN by under 1% on average. No larger cell was tried, and no second code has repeated a film.", "lab_check": "Against seven measured couplings of Zn, Ga and O in crystalline oxides and hydroxides, r²SCAN's median miss was 20%, which misses our bar of 15%, LAK's 20% and HSE06's 18%. r²SCAN's were 20 to 26% too small at three Ga, 43% at the one Zn, and up to 17% too large at three O. With semicore potentials, which we tried afterwards, its median miss was 18%. We found none at In or H, or in a film.", "series": "Quadrupole couplings: added H atoms in amorphous InGaZnO₄ of low density (5.24 g/cm³)", "cell": {"name": "cell 7, site 163", "atoms_with_no_defect": "In24 Ga24 Zn24 O96", "side_Å": 13.43, "film's_density_g/cm³": 5.24}, "charge": "+1", "hydrogen_is": "a hydroxyl", "atoms_within_4_Å_of_the_defect_or_described_below,_by_their_numbers_in_this_cell,_xyz_in_Å": "H 168: 0.00 0.00 0.00; O 125: 0.63 -0.74 -0.07; O 112: -1.11 1.99 0.55; Zn 61: 1.27 -0.76 -1.93; In 8: -0.26 -2.60 0.41; O 79: 1.04 0.49 2.40; O 132: 1.96 2.03 0.10; In 21: 2.70 0.23 0.91; O 107: -1.18 -1.29 -2.32; O 82: 0.68 1.02 -2.66; In 0: 0.59 2.63 1.51; Ga 35: -2.50 1.27 1.49; Ga 34: -0.34 -0.43 3.19; Ga 45: -1.08 0.50 -3.01; O 166: -0.54 -2.11 2.45; O 75: -3.27 -0.04 0.52; O 163: 3.14 -0.39 -1.22; Zn 54: 1.36 2.64 -1.69; O 88: -2.31 1.50 -2.17; O 165: -2.21 -2.85 -0.06; Zn 56: -1.62 3.02 -1.15; O 130: -2.02 0.34 3.02; Ga 29: -2.63 -2.34 -1.78", "nuclei": [{"nucleus": "²H of atom 168", "is": "a hydroxyl's H", "neighbours_(and_how_many_O_each_metal_has)": "nearest O at 0.975 and 2.35 Å; its O has Zn at 1.97 Å (4 O), In at 2.12 Å (4 O), In at 2.49 Å (6 O)", "C_Q_MHz": {"r²SCAN": 0.272, "LAK": 0.272, "HSE06": 0.273}, "η": {"r²SCAN": 0.03, "LAK": 0.03, "HSE06": 0.03}}, {"nucleus": "¹⁷O of atom 125", "is": "a hydroxyl's O", "neighbours_(and_how_many_O_each_metal_has)": "Zn at 1.97 Å (4 O), In at 2.12 Å (4 O), In at 2.49 Å (6 O); H at 0.975 Å", "from_the_defect_Å": 0.97, "in_the_perfect_film": "Zn at 1.87 Å (4 O), In at 2.00 Å (4 O), In at 2.16 Å (6 O)", "moved_from_there_Å": 0.23, "in_the_perfect_film_in_r²SCAN": {"C_Q_MHz": 4.52, "η": 0.62}, "C_Q_MHz": {"r²SCAN": -6.35, "LAK": -6.67, "HSE06": -6.33}, "η": {"r²SCAN": 0.5, "LAK": 0.44, "HSE06": 0.52}}, {"nucleus": "¹¹⁵In of atom 8", "is": "the most changed metal within 4 Å", "neighbours": "O at 2.01, 2.02, 2.11 and 2.12 Å; nearest metal Ga at 3.24 Å", "from_the_defect_Å": 2.64, "in_the_perfect_film": "O at 2.00, 2.05, 2.06 and 2.14 Å; nearest metal Zn at 3.19 Å", "moved_from_there_Å": 0.11, "in_the_perfect_film_in_r²SCAN": {"C_Q_MHz": 286, "η": 0.62}, "C_Q_MHz": {"r²SCAN": 255, "LAK": 253, "HSE06": 271}, "η": {"r²SCAN": 0.96, "LAK": 0.96, "HSE06": 0.99}}], "other_atoms_within_4_Å": {"columns": "the atom (and its neighbours), its distance from the defect in Å, C_Q in MHz in the perfect film in r²SCAN, the same here in r²SCAN, LAK and HSE06, and η here in r²SCAN", "rows": ["O 112 (InGaZn) 2.35 5.72 4.37 3.97 4.58 0.27", "Zn 61 (4 O) 2.43 -29.9 -21.2 -21.3 -22.0 0.40", "O 79 (In3Ga) 2.66 -2.82 -3.12 -2.93 -3.23 0.53", "O 132 (In2Zn) 2.82 4.33 4.50 4.19 4.72 0.51", "In 21 (6 O) 2.86 -163 -261 -259 -278 0.96", "O 107 (InGa2) 2.90 3.16 3.01 2.83 3.10 0.82", "O 82 (InGaZn2) 2.93 -2.22 2.24 2.11 2.31 0.95", "In 0 (5 O) 3.09 236 229 226 240 0.77", "Ga 35 (4 O) 3.18 -17.1 13.8 13.8 14.4 0.95", "Ga 34 (4 O) 3.23 12.8 13.4 13.3 13.7 0.30", "Ga 45 (4 O) 3.24 -23.7 -25.3 -25.3 -26.6 0.46", "O 166 (In2Ga) 3.28 5.04 5.44 5.01 5.69 0.60", "O 75 (InGaZn) 3.31 5.14 5.02 4.53 5.29 0.25", "O 163 (In2GaZn) 3.39 -4.05 -3.48 -3.35 -3.60 0.34", "Zn 54 (4 O) 3.42 14.8 -13.6 -13.8 -14.3 0.93", "O 88 (InGaZn) 3.51 5.61 5.59 5.20 5.76 0.38", "O 165 (InGaZn) 3.60 4.85 5.01 4.62 5.15 0.43", "Zn 56 (4 O) 3.61 -10.0 -12.0 -12.2 -12.7 0.83", "O 130 (Ga3) 3.65 6.33 6.37 6.05 6.54 0.17", "Ga 29 (4 O) 3.95 19.3 18.8 18.6 19.6 0.28"]}, "run_times": ["r²SCAN ground state, with core levels and field gradients, in VASP, 2 runs (168 to 169 atoms): 525 to 657 s each on 16 vCPUs (AMD EPYC).", "LAK ground state, with core levels and field gradients, in VASP (169 atoms): 818 s on 16 vCPUs (Intel Xeon).", "HSE06 ground state, with core levels and field gradients, in VASP (169 atoms): 3,167 s on 16 vCPUs (Intel Xeon)."]}